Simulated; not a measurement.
{"formula": "Fe7O8", "space_group": "P-1", "property": "surface energy and band edges", "of": {"face": "(0 1 -1)", "terminations": ["Fe3O4, with Fe4O4 at 2.16 Å beneath it as cut", "Fe4O4, with Fe3O4 at 2.16 Å beneath it as cut"]}, "method": {"name": "r²SCAN+U (U = 2.5 eV on Fe) on a slab", "program": "dft", "known_error": "Magnets with a gap are untested, and on ten faces of other crystals ionisation energies were on average 0.8 eV too low in r²SCAN and 0.4 eV off in HSE06, and up to 1.7 and 1.1 too low. No slab in those tests had a U."}, "notes": ["The slab was started in the crystal's magnetic order, and no other was tried at the face.", "The moments are sizes, for each element's outermost atoms, however deep those lie. Each is within a sphere whose radius is about 0.4 of its atom's shortest bond, so a change in that bond at the face changes the value by that alone.", "The cut breaks 19.1 Fe–O (2.00 to 2.29 Å) bonds per nm², for the two new faces together.", "The slab's two sides differ, so its energy and stress are their means, and any pair of numbers is in the order of the terminations.", "The slab is bare and stoichiometric. A learned potential (PET-OMat) chose its cut and starting positions, from which r²SCAN+U relaxed it, with its middle held. A reconstruction may have been missed.", "The remaining notes are on the crystal's structure and ground state.", "In our tests on oxides, the gap in r²SCAN with a U missed measured ones by 0.5 eV on average, and was about as often too wide as too narrow.", "r²SCAN+U can choose the wrong magnetic order, or give one to a crystal that really has none."], "caution": "Some of these results are doubtful; see the notes after them.", "structure": {"cell": {"a": 6.045, "b": 6.045, "c": 10.505, "alpha": 74.01, "beta": 73.46, "gamma": 60.71}, "sites": [["Fe", "1a", 0, 0, 0], ["Fe", "1b", 0, 0, 0.5], ["Fe", "1c", 0, 0.5, 0], ["Fe", "1d", 0.5, 0, 0], ["Fe", "1e", 0.5, 0.5, 0], ["Fe", "1f", 0.5, 0, 0.5], ["Fe", "1g", 0, 0.5, 0.5], ["Fe", "1h", 0.5, 0.5, 0.5], ["Fe", "2i", 0.2408, 0.2589, 0.2512], ["Fe", "2i", 0.251, 0.7552, 0.7514], ["Fe", "2i", 0.254, 0.752, 0.2505], ["O", "2i", 0.1161, 0.1486, 0.1183], ["O", "2i", 0.1229, 0.6558, 0.6218], ["O", "2i", 0.1305, 0.1276, 0.6073], ["O", "2i", 0.1417, 0.6378, 0.1151], ["O", "2i", 0.3516, 0.8814, 0.3812], ["O", "2i", 0.3666, 0.3745, 0.893], ["O", "2i", 0.3819, 0.3577, 0.3821], ["O", "2i", 0.3988, 0.8351, 0.8742]], "relaxed_in": "r²SCAN+U (U = 2.5 eV on Fe)", "starting_structure": "a calculated one from the Materials Project", "slab": {"atoms": 150, "thickness_A": 21.6, "surface_cell": {"a": 6.04, "b": 12.11, "gamma": 89.5}}}, "values": {"mean_surface_energy_J_per_m2": 0.79, "ionisation_energy_eV": [4.55, 4.04], "electron_affinity_eV": [3.59, 3.08], "mean_tensile_surface_stress_averaged_over_directions_N_per_m": 2.0, "outer_atoms_move_out_from_slab_middle_A": [{"O": {"least": -0.18, "greatest": 0.05}, "Fe": {"least": -0.1, "greatest": 0.04}}, {"O": {"least": -0.13, "greatest": 0.15}, "Fe": -0.03}], "moment_within_spheres_of_topmost_atoms_μB": [{"Fe": {"least": 3.28, "greatest": 3.85}}, {"Fe": 3.35}], "their_moment_within_spheres_in_the_crystal_μB": [{"Fe": {"least": 3.42, "greatest": 3.97}}, {"Fe": 3.43}]}, "ground_state": {"method": "r²SCAN+U", "program": "dft", "energy_above_hull_meV_per_atom": 69, "magnetic_order": "ferrimagnetic"}, "notes_on_the_results": {"notes": ["Those differ slightly, which adds to the error of any difference between the runs, and can by itself fail a check.", "Relaxed in a learned potential, the crystal itself gains a little by distorting, which may have lowered this surface energy by up to 0.07 J/m².", "A calculation of the band edges in HSE06 failed.", "In the slab's middle, the orbitals that have a U started from the crystal's own filling. Near its faces they went on from a thinner slab's, which had started from that too. The free atoms were slightly shaken. Some or all of the outer Fe ions ended in another filling than the crystal's. The outer ions' other fillings weren't searched, and one may lie lower.", "The remaining notes are on the crystal's structure and ground state.", "The lowest calculated mixture of competing phases rests on the fitted energy of Fe, with which that metal's compounds are usually off by 0.1 eV for each of its atoms, and seldom by over 0.3. Alloys and other metal-rich compounds of Fe are left out in r²SCAN+U, and one of them might lower the mixture."]}, "run_times": {"this_property": ["The learned potential PET-OMat, first guess at the structure, which DFT may not use (30 atoms): 11 s on 4 vCPUs (Intel Xeon).", "The learned potential PET-OMat, screening and relaxations of candidate slabs, 4 runs: from 1.8 min (at most 96 atoms, 1 face) to 3.6 min (at most 96 atoms, 12 faces) on 16 vCPUs, summing to 9.8 min.", "r²SCAN+U single point, with its SCF unconverged, 2 runs (150 atoms, 15 k-points, spin-polarised, cell with vacuum): 4.6 to 5.8 h each on 32 vCPUs (Intel Xeon).", "r²SCAN+U single point, out of memory (150 atoms, 15 k-points, spin-polarised, cell with vacuum): 24 s on 32 vCPUs (Intel Xeon).", "r²SCAN+U single point, 9 runs (spin-polarised): from 48 s (30 atoms, 120 k-points) to 66 min (150 atoms, 15 k-points, cell with vacuum) on 16 vCPUs, summing to 2.4 h.", "r²SCAN+U single point (150 atoms, 45 k-points, spin-polarised, cell with vacuum): 1.7 h on 32 vCPUs (Intel Xeon).", "r²SCAN+U relaxation in a fixed cell, with its SCF unconverged (90 atoms, 8 k-points, spin-polarised, cell with vacuum): 31 min on 16 vCPUs (AMD EPYC).", "r²SCAN+U relaxation in a fixed cell (90 atoms, 8 k-points, spin-polarised, cell with vacuum, 19 steps): 15 h on 32 vCPUs (Intel Xeon).", "r²SCAN+U relaxation in a fixed cell, 4 runs (spin-polarised): from 2.5 min (30 atoms, 120 k-points, 7 steps) to 55 min (150 atoms, 8 k-points, cell with vacuum, 19 steps) on 16 vCPUs, summing to 83 min.", "r²SCAN+U single point with band energies, 3 runs (spin-polarised): from 14 s (30 atoms, 24 k-points, bands at 1 k-point) to 20 min (150 atoms, 15 k-points, bands at 17 k-points, cell with vacuum) on 16 vCPUs, summing to 21 min.", "HSE06 single point with band energies, 2 runs (30 atoms, 24 k-points, bands at 1 k-point, spin-polarised): 2.1 to 2.6 min each on 16 vCPUs (AMD EPYC).", "PBEsol+U single point, 2 runs (30 atoms, 12 k-points, spin-polarised): 22 to 33 s each on 4 vCPUs (AMD EPYC).", "PBEsol+U search for the lowest filling of the orbitals (30 atoms, 12 k-points, spin-polarised, light settings): 3.0 min on 4 vCPUs (AMD EPYC).", "HSE06 single point, with its SCF unconverged, 2 runs (90 atoms, 6 k-points, spin-polarised, cell with vacuum): 78 min to 2.1 h each on 32 vCPUs (Intel Xeon).", "Together these used 1066 vCPU-hours.", "These runs were for 3 cuts of its faces together."]}}